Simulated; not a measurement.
{"material": "amorphous SiO₂/largely crystalline HfO₂ with an oxide layer of 50% Mg and 50% Nb", "family": "dipole layers between amorphous silica and largely crystalline hafnia", "design": {"dopant": "Nb", "codopant": "Mg", "share": 50}, "added_cations_1e14_per_cm2": {"Mg": 3.63, "Nb": 3.63}, "method": "Learned potentials made this structure. NEP89 quenched the two films, and PET-MAD relaxed them, and then, with every mass set to 25 u, melted the middle of the stack at 5000 K, held it at 3200 K for 4.5 ps, cooled it to 1400 K in 9 ps and then to 100 K, and relaxed it. r²SCAN at 500 eV (PAW, Γ point, dipole correction) then relaxed it for up to 12 steps, towards 0.12 eV/Å. Atoms tagged 0 stayed where the potentials put them, and those tagged 2 moved as one body. The undoped stacks' and crystalline oxides' values were calculated beforehand in the DFT code, with the same PAW files. A threshold shift is the vacuum step of a blank, which is the same stack with a layer of HfO₂, less this stack's.", "check_against_measurements": "This method missed its check: for six elements, differences between mean shifts were 0.32 V off, where 0.25 was allowed and predicting no change gives 0.44. That supports a large change's direction, and not its size. The other quantities are unchecked. No measured shift was compared for Nb.", "limits": "There is no silicon channel, gate metal or fixed charge, and the layer was put at the interface by hand. The potentials have no explicit long-range electrostatics. PET-MAD's energies favour large dipoles more than r²SCAN's do, so it probably exaggerates differences between layers. The slab's free faces can set its gap. The melt's height is fixed by an assumed volume for each oxide, which the added thickness mostly repeats.", "note": "This is one small glass. Its step scatters from glass to glass by 0.6 to 1.2 V, depending on the layer, so only the mean of many is a prediction. A state's shares are as the DFT code divides it among the atoms, and another division would give other shares.", "zero_of_the_shifts": "The blank only adds HfO₂ to HfO₂, which should shift nothing, yet its vacuum step lies 0.26 ± 0.05 V from that of the stack with no layer, for an unknown cause. So the zero of these shifts is unsure by about that much, and those from the blank were mostly more negative than the measured ones. This layer's mean shift is negative from the blank and positive from the stack with no layer, so the calculation doesn't show which way it moves a threshold.", "threshold_shift_of_all_cells_V": {"mean": -0.062, "standard_error": 0.082, "cells": 128, "mean_from_the_stack_with_no_layer": 0.203}, "r2SCAN": {"vacuum_step_hafnia_less_silica_eV": -1.799, "slab_gap_eV": 3.088, "highest_filled_state_shares": {"O": 0.95, "Si": 0.04, "Hf": 0.0, "Nb": 0.0, "Mg": 0.01}, "lowest_empty_state_shares": {"O": 0.32, "Si": 0.0, "Hf": 0.06, "Nb": 0.61, "Mg": 0.0}, "threshold_shift_V": -0.145, "largest_force_left_eV_per_angstrom": 0.206, "dopants": {"Mg": {"effective_coordination_number": 3.78, "oxygen_bond_angstrom": 1.973, "share_of_its_oxygens_on_Si": 0.5, "share_of_its_oxygens_on_Hf": 0.43}, "Nb": {"effective_coordination_number": 4.53, "oxygen_bond_angstrom": 1.935, "share_of_its_oxygens_on_Si": 0.25, "share_of_its_oxygens_on_Hf": 0.7}}, "Si_O_Si_bridges": 43, "oxygens_on_one_Si": 10, "O_O_bonds": 0}, "structure_from_the_learned_potentials": {"cell_angstrom": [10.5, 10.5, 29.0], "elements": "O O O O O Si Si O Si Si Si Si O O O O O O Si O O O Si O Si Si O Si Si O O O O O O Si O O O O Si O O O O Si Si Si O O O Si Si Si O O O O O O O Si O O O Si O O Si Si O O Hf Hf O Hf Hf O Hf O O O O O Hf O O O O Hf O O Hf Hf Hf Hf Hf O Hf O O Hf Hf O O O O O O O O Hf O O Hf O Hf O O O O O Hf O O Hf O O O O O Hf O O O O Hf O Hf O O O Hf O Nb O Mg O Nb O O O Nb O O O Mg Mg O O Nb O Mg O O O", "tags": "1110001010101101001111000100110001011100111010110101001111011100011100002121211222111211111221211111222121112222222222212111111221222111211212221111111111111111111111", "positions_angstrom": [[7.375, 0.654, 9.862], [1.242, 7.811, 9.869], [6.329, 3.485, 15.65], [3.056, 2.138, 5.38], [9.836, 2.84, 7.673], [6.588, 8.017, 8.63], [8.76, 6.159, 12.047], [6.633, 6.939, 7.426], [2.746, 8.243, 9.402], [5.746, 5.693, 6.938], [1.379, 10.263, 13.101], [9.728, 3.36, 6.119], [9.18, 9.526, 10.758], [9.136, 4.939, 16.203], [7.892, 8.933, 8.475], [0.101, 9.298, 13.006], [4.562, 0.267, 6.548], [6.863, 2.815, 7.613], [5.827, 6.748, 11.416], [9.137, 2.427, 11.66], [1.053, 0.952, 12.069], [6.304, 7.476, 10.088], [1.737, 2.535, 6.214], [1.404, 1.349, 7.29], [3.181, 6.99, 6.793], [0.767, 6.26, 10.073], [0.522, 5.616, 8.622], [4.098, 9.515, 7.414], [9.109, 9.176, 12.352], [2.823, 9.508, 12.939], [2.936, 9.624, 8.566], [5.341, 8.984, 8.303], [10.031, 4.957, 6.244], [8.905, 7.585, 12.759], [1.696, 6.51, 6.392], [0.224, 2.131, 11.334], [3.62, 8.528, 10.709], [4.287, 0.859, 17.703], [3.284, 7.019, 8.428], [5.412, 4.876, 8.299], [4.204, 9.083, 12.103], [0.464, 1.838, 9.783], [4.914, 5.438, 11.234], [1.871, 3.975, 6.983], [1.911, 5.071, 13.595], [6.883, 3.196, 6.018], [2.19, 4.418, 12.09], [8.163, 3.231, 12.7], [3.531, 8.483, 6.292], [7.197, 6.003, 11.842], [0.426, 2.668, 5.258], [2.224, 6.041, 14.893], [5.512, 3.273, 8.413], [0.095, 1.511, 8.246], [9.834, 6.097, 10.849], [5.152, 7.776, 12.475], [0.93, 3.466, 11.869], [1.962, 5.575, 10.968], [6.562, 4.777, 5.889], [5.238, 10.344, 12.117], [5.062, 4.719, 13.76], [8.478, 10.183, 9.336], [9.449, 0.382, 8.148], [4.343, 6.039, 6.213], [8.344, 2.953, 5.411], [5.106, 4.153, 12.208], [5.348, 2.829, 9.934], [3.636, 6.793, 14.814], [0.892, 5.282, 7.084], [4.426, 1.811, 6.171], [4.299, 2.592, 7.594], [5.72, 2.302, 5.323], [7.648, 1.696, 23.312], [9.157, 0.144, 18.285], [2.396, 0.552, 23.731], [0.527, 8.062, 19.618], [4.148, 1.702, 23.311], [5.909, 6.737, 19.903], [4.949, 2.054, 16.116], [2.393, 5.806, 23.739], [0.645, 2.956, 21.733], [9.396, 8.245, 23.68], [6.135, 3.997, 20.017], [4.619, 8.639, 17.894], [2.499, 10.451, 18.2], [5.9, 0.552, 23.734], [2.626, 5.136, 16.232], [5.355, 9.142, 14.729], [0.071, 3.181, 15.051], [7.791, 2.773, 19.709], [0.811, 6.78, 15.071], [0.643, 5.481, 21.924], [4.143, 6.956, 23.309], [8.335, 3.08, 15.982], [9.396, 9.613, 22.202], [4.154, 7.742, 19.661], [7.67, 7.854, 19.639], [5.875, 9.326, 20.016], [9.397, 5.302, 18.245], [9.469, 6.811, 19.775], [9.393, 5.804, 23.742], [0.645, 1.698, 23.312], [5.897, 9.617, 22.206], [2.454, 9.186, 16.576], [5.895, 5.808, 23.738], [2.481, 9.206, 19.839], [3.034, 2.497, 15.458], [9.61, 1.603, 19.583], [7.648, 0.23, 21.914], [5.895, 2.994, 23.686], [9.396, 2.99, 23.694], [2.395, 9.619, 22.203], [2.392, 8.247, 23.675], [0.645, 8.207, 21.722], [7.646, 6.953, 23.311], [0.645, 0.234, 21.916], [9.395, 4.363, 22.219], [7.655, 2.953, 21.733], [5.892, 8.248, 23.681], [5.148, 1.487, 14.152], [4.146, 8.208, 21.723], [2.297, 4.216, 19.967], [0.865, 2.654, 19.627], [0.295, 9.379, 18.007], [7.194, 1.07, 18.87], [5.962, 10.17, 18.119], [9.374, 4.143, 20.014], [7.65, 8.202, 21.724], [4.144, 5.48, 21.926], [6.585, 3.326, 12.164], [4.149, 0.234, 21.918], [5.896, 4.368, 22.216], [2.397, 2.993, 23.686], [4.02, 6.013, 18.417], [9.112, 1.404, 16.738], [2.164, 1.28, 19.72], [0.644, 6.955, 23.308], [7.75, 3.784, 17.959], [5.972, 5.211, 18.454], [9.394, 0.547, 23.732], [9.326, 9.349, 20.09], [7.647, 5.48, 21.925], [2.393, 4.366, 22.215], [4.147, 2.956, 21.729], [1.287, 1.956, 15.653], [0.712, 4.069, 18.06], [5.914, 1.253, 10.794], [7.652, 6.341, 18.214], [2.189, 5.376, 18.468], [7.733, 9.129, 17.977], [8.149, 2.432, 14.072], [3.568, 3.546, 12.081], [6.282, 0.027, 14.142], [0.665, 6.644, 17.89], [4.638, 3.86, 17.256], [6.435, 0.565, 16.135], [0.843, 8.167, 16.481], [10.235, 5.095, 14.609], [1.272, 0.408, 14.598], [1.217, 1.417, 17.431], [4.745, 5.009, 15.613], [8.962, 4.767, 12.991], [4.089, 8.321, 15.972], [2.199, 6.772, 19.822], [7.943, 10.002, 13.178], [5.772, 6.211, 16.38]]}, "structure_after_r2SCAN": {"cell_angstrom": [10.5, 10.5, 29.0], "elements": "O O O O O Si Si O Si Si Si Si O O O O O O Si O O O Si O Si Si O Si Si O O O O O O Si O O O O Si O O O O Si Si Si O O O Si Si Si O O O O O O O Si O O O Si O O Si Si O O Hf Hf O Hf Hf O Hf O O O O O Hf O O O O Hf O O Hf Hf Hf Hf Hf O Hf O O Hf Hf O O O O O O O O Hf O O Hf O Hf O O O O O Hf O O Hf O O O O O Hf O O O O Hf O Hf O O O Hf O Nb O Mg O Nb O O O Nb O O O Mg Mg O O Nb O Mg O O O", "tags": "1110001010101101001111000100110001011100111010110101001111011100011100002121211222111211111221211111222121112222222222212111111221222111211212221111111111111111111111", "positions_angstrom": [[7.515, 0.637, 9.931], [1.349, 7.766, 9.958], [6.72, 3.427, 15.612], [3.056, 2.138, 5.38], [9.836, 2.84, 7.673], [6.588, 8.017, 8.63], [8.922, 6.035, 12.059], [6.633, 6.939, 7.426], [2.816, 8.244, 9.428], [5.746, 5.693, 6.938], [1.616, 10.105, 13.05], [9.728, 3.36, 6.119], [9.333, 9.386, 10.642], [9.703, 4.648, 15.951], [7.892, 8.933, 8.475], [0.43, 9.081, 12.73], [4.562, 0.267, 6.548], [6.863, 2.815, 7.613], [5.99, 6.654, 11.39], [9.379, 2.256, 11.608], [1.324, 0.885, 12.111], [6.413, 7.438, 10.08], [1.737, 2.535, 6.214], [1.404, 1.349, 7.29], [3.181, 6.99, 6.793], [0.915, 6.195, 10.065], [0.522, 5.616, 8.622], [4.098, 9.515, 7.414], [9.381, 9.036, 12.23], [3.102, 9.452, 12.948], [2.936, 9.624, 8.566], [5.341, 8.984, 8.303], [10.031, 4.957, 6.244], [9.067, 7.487, 12.725], [1.696, 6.51, 6.392], [0.458, 1.999, 11.313], [3.777, 8.523, 10.675], [4.989, 0.604, 17.603], [3.284, 7.019, 8.428], [5.412, 4.876, 8.299], [4.44, 9.039, 12.056], [0.618, 1.699, 9.755], [5.085, 5.357, 11.119], [1.871, 3.975, 6.983], [2.26, 4.914, 13.378], [6.883, 3.196, 6.018], [2.44, 4.272, 11.871], [8.368, 3.061, 12.577], [3.531, 8.483, 6.292], [7.365, 5.905, 11.798], [0.426, 2.668, 5.258], [2.717, 5.88, 14.631], [5.512, 3.273, 8.413], [0.095, 1.511, 8.246], [10.052, 5.965, 10.923], [5.334, 7.703, 12.43], [1.118, 3.389, 11.75], [2.186, 5.448, 10.78], [6.562, 4.777, 5.889], [5.488, 10.276, 12.063], [5.322, 4.4, 13.502], [8.549, 10.134, 9.334], [9.449, 0.382, 8.148], [4.343, 6.039, 6.213], [8.344, 2.953, 5.411], [5.323, 3.924, 11.858], [5.428, 2.876, 9.983], [4.11, 6.651, 14.542], [0.892, 5.282, 7.084], [4.426, 1.811, 6.171], [4.299, 2.592, 7.594], [5.72, 2.302, 5.323], [8.382, 1.412, 23.04], [9.966, -0.118, 18.135], [3.129, 0.269, 23.459], [1.262, 7.67, 19.358], [4.881, 1.419, 23.039], [6.622, 6.474, 19.61], [5.277, 1.902, 16.076], [3.126, 5.522, 23.467], [1.378, 2.672, 21.46], [10.129, 7.962, 23.408], [6.832, 3.76, 19.741], [5.359, 8.422, 17.667], [3.194, 10.219, 18.027], [6.633, 0.268, 23.462], [3.175, 4.9, 15.888], [6.025, 9.07, 14.712], [0.451, 2.85, 14.726], [8.494, 2.504, 19.461], [1.305, 6.6, 14.871], [1.376, 5.198, 21.652], [4.876, 6.672, 23.037], [8.786, 2.853, 15.77], [10.129, 9.33, 21.93], [4.86, 7.49, 19.381], [8.377, 7.606, 19.338], [6.65, 9.074, 19.745], [10.111, 5.009, 17.968], [10.15, 6.512, 19.49], [10.126, 5.52, 23.47], [1.378, 1.415, 23.04], [6.63, 9.333, 21.934], [3.153, 8.951, 16.407], [6.628, 5.524, 23.466], [3.175, 8.942, 19.604], [3.196, 1.907, 15.75], [10.272, 1.312, 19.504], [8.381, -0.053, 21.642], [6.628, 2.711, 23.414], [10.13, 2.707, 23.422], [3.128, 9.336, 21.93], [3.125, 7.963, 23.403], [1.378, 7.924, 21.45], [8.379, 6.669, 23.039], [1.378, -0.05, 21.644], [10.128, 4.079, 21.947], [8.388, 2.67, 21.461], [6.625, 7.965, 23.409], [5.41, 1.368, 14.144], [4.879, 7.924, 21.451], [2.967, 3.929, 19.67], [1.562, 2.325, 19.354], [0.889, 8.895, 17.775], [7.965, 0.793, 18.627], [6.72, 9.936, 17.841], [10.094, 3.861, 19.712], [8.383, 7.919, 21.452], [4.878, 5.197, 21.654], [6.843, 3.136, 11.947], [4.882, -0.05, 21.646], [6.629, 4.085, 21.944], [3.13, 2.71, 23.414], [4.727, 5.847, 18.099], [9.848, 1.271, 16.496], [3.005, 1.102, 19.507], [1.377, 6.671, 23.036], [8.374, 3.503, 17.715], [6.655, 4.975, 18.172], [10.127, 0.264, 23.46], [10.038, 9.071, 19.837], [8.38, 5.196, 21.653], [3.126, 4.083, 21.943], [4.88, 2.672, 21.457], [1.366, 1.58, 15.71], [1.414, 3.63, 17.689], [6.03, 1.219, 10.792], [8.348, 6.071, 17.906], [2.952, 5.001, 18.131], [8.478, 8.899, 17.684], [8.28, 2.195, 13.918], [3.762, 3.347, 11.84], [6.742, 0.046, 14.063], [1.397, 6.219, 17.645], [4.913, 3.696, 17.094], [7.066, 0.649, 15.973], [1.516, 7.979, 16.206], [10.776, 4.808, 14.344], [1.372, 0.04, 14.615], [1.482, 0.83, 17.548], [5.255, 4.843, 15.343], [9.117, 4.591, 12.936], [4.781, 8.024, 15.799], [2.95, 6.463, 19.517], [8.349, 9.967, 13.086], [6.291, 6.101, 16.042]]}, "run_times": ["melt and quench of 2 cells with the learned potential PET-MAD, 64 runs (166 atoms): 3,460 to 5,289 s each on 4 vCPUs (AMD EPYC).", "r²SCAN relaxation, 128 runs (166 atoms): 103 to 1,461 s each on 16 vCPUs (AMD EPYC, Intel Xeon).", "HSE06 single point, 4 runs (166 atoms): 423 to 511 s each on 16 vCPUs (AMD EPYC)."]}